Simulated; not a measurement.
{"formula": "CsMnGaF6", "space_group": "Imma", "property": "refractive index and optical absorption", "method": {"name": "r²SCAN+U by independent particles, moved to HSE06's gap, without excitons, local fields, phonons or spin–orbit coupling", "program": "dft", "known_error": "We have no test on magnets, and in our tests on 54 other crystals with direct gaps over 1.2 eV, it missed the refractive index measured below the gap by 3% on average."}, "notes": ["In a magnet one shift for all transitions is crude, and those within an ion's own shell, which colour many such crystals, are missing.", "The onsets share the error of HSE06's gap. We have no test on such salts of divalent manganese, and in our tests on ten ionic halides without moments, to which it gave 4 to 6 eV, HSE06 was 1.1 to 2.6 eV narrower than the measured band gap.", "The remaining notes are on the crystal's structure and ground state.", "In our tests on five chlorides and bromides, the gap in r²SCAN with a U was up to 1.5 eV too narrow. We have tested no fluoride, whose gap may be several eV too narrow.", "r²SCAN+U can choose the wrong magnetic order, or give one to a crystal that really has none."], "caution": "The crystal's structure or ground state is in some doubt; see the notes after the results.", "values": {"refractive_index_at_long_wavelengths": 1.47, "electronic_permittivity": 2.17, "refractive_index_at_589_nm": 1.48, "birefringence_at_long_wavelengths": 0.003, "birefringence_at_589_nm": 0.003, "abbe_number": 78, "onset_of_direct_absorption_at_1_per_μm_eV": 5.6, "onset_above_band_gap_eV": 0.97, "onset_of_direct_absorption_at_10_per_μm_eV": 8.69, "direct_absorption_at_589_nm_per_μm": 0, "efficiency_of_an_ideal_solar_cell_0.5_μm_thick_by_direct_absorption_percent": 0.0}, "structure": {"cell": {"a": 7.428, "b": 7.467, "c": 10.44}, "sites": [["Cs", "4e", 0, 0.25, 0.6196], ["Mn", "4a", 0, 0, 0], ["Ga", "4c", 0.25, 0.25, 0.25], ["F", "4e", 0, 0.25, 0.2966], ["F", "4e", 0, 0.25, 0.9143], ["F", "16j", 0.214, 0.0715, 0.1266]], "relaxed_in": "r²SCAN+U (U = 1.7 eV on Mn)", "starting_structure": "a calculated one from the Alexandria database"}, "ground_state": {"method": "r²SCAN+U", "program": "dft", "energy_above_hull_meV_per_atom": 7, "magnetic_order": "antiferromagnetic"}, "notes_on_the_results": {"notes": ["Every transition is moved up by 1.08 eV, which makes the least direct gap 4.68 eV, as in HSE06. The band gap in HSE06 is 4.63 eV, and without phonons nothing is absorbed between the two.", "The transition across r²SCAN+U's least direct gap, at Γ, is forbidden or nearly so: its Kane energy 2|p|²/m is under 0.01 eV. No transition at that point up to 3.0 eV higher has a mean Kane energy of 1 eV.", "Direct absorption that is under 1 per μm, but can still matter in a thick piece, begins at the least direct gap of 4.68 eV.", "Some polarisation reaches 1 per μm at 5.49 eV, and at 5.80 eV all of them do, a spread of 0.31 eV. By axis, it is first reached at 5.58 eV along a, 5.80 eV along b and 5.49 eV along c.", "The remaining notes are on the crystal's structure and ground state.", "The crystal lies 7 meV per atom above another structure of this formula, one built by analogy with a form of CsAgGaF₆, in space group Pnma."]}, "run_times": {"this_property": ["HSE06 single point with band energies (18 atoms, 16 k-points, bands at 2 k-points, spin-polarised): 31 s on 16 vCPUs (Intel Xeon).", "r²SCAN+U single point with independent-particle optics (18 atoms, 5×5×5 k-mesh, 149 bands, k·p interpolation between the k-points, spin-polarised): 1.9 min on 16 vCPUs (Intel Xeon).", "r²SCAN+U single point with independent-particle optics (18 atoms, 5×5×5 k-mesh, 1 k-point for the optics, 44 empty bands, spin-polarised): 75 s on 16 vCPUs (Intel Xeon).", "Together these used 59 vCPU-minutes."]}}